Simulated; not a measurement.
{"formula": "Ba2TmInSe5", "space_group": "Cmc2_1", "property": "infrared spectrum", "method": {"name": "r²SCAN+rVV10, from the harmonic vibrations at Γ and the Born charges, with the response to a field in r²SCAN", "program": "our DFT code", "known_error": "In our tests of r²SCAN on 200 measured infrared and Raman lines of 41 crystals, half of the frequencies were within 1.6% and nine in ten within 7%, soft ones worst, but no intensity was compared with a measurement; none of those tests used our PAW files with 4f in the core."}, "notes": ["By symmetry, the optical modes are 9A2, seen in Raman spectra alone; and 17A1 + 8B1 + 17B2, seen in both Raman and infrared spectra.", "Only a few kinds of bond are examined in naming a mode's motion, so it may also stretch others.", "The lines are at their harmonic, transverse frequencies. Stability away from Γ wasn't calculated. Intensities are areas, averaged over directions and for a mole of the formula as it's written. A relative one has the largest as 100, and is null where symmetry forbids the line. Brackets give the direction of the field that is absorbed. Only the main shares of the kinetic energy are given.", "The remaining notes are on the crystal's structure and ground state.", "Tm is calculated as trivalent, with its 4f electrons held in the core, so their moment and levels are left out. Its PAW file is pslibrary's, regenerated with an added f projector that was set by agreement with VASP.", "Tm's empty 4f level may really lie below the conduction band, and narrow the gap.", "The gap in r²SCAN+rVV10 is typically 20 to 30% too narrow, by our tests."], "values": {"infrared_active_lines": 42, "strongest_line_cm-1": 143, "its_intensity_km_per_mol": 249, "total_intensity_km_per_mol": 1771, "highest_polar_longitudinal_frequency_cm-1": 252, "lines": [{"frequency_cm-1": 37, "symmetry": "A1 (∥ c)", "relative_intensity": 2, "raman_active": true, "kinetic_energy": "Se 46%, Tm 25%, Ba 18%"}, {"frequency_cm-1": 43, "symmetry": "A2", "relative_intensity": null, "raman_active": true, "kinetic_energy": "Tm 38%, Se 37%, In 22%"}, {"frequency_cm-1": 43, "symmetry": "A1 (∥ c)", "relative_intensity": 0, "raman_active": true, "kinetic_energy": "Ba 35%, In 31%, Se 30%"}, {"frequency_cm-1": 47, "symmetry": "B2 (∥ b)", "relative_intensity": 0, "raman_active": true, "kinetic_energy": "Ba 45%, Se 27%, Tm 24%"}, {"frequency_cm-1": 56, "symmetry": "A2", "relative_intensity": null, "raman_active": true, "kinetic_energy": "Ba 54%, Se 30%"}, {"frequency_cm-1": 57, "symmetry": "B1 (∥ a)", "relative_intensity": 0, "raman_active": true, "kinetic_energy": "In 34%, Se 32%, Ba 31%"}, {"frequency_cm-1": 59, "symmetry": "A1 (∥ c)", "relative_intensity": 0, "raman_active": true, "kinetic_energy": "Se 34%, Ba 32%, In 22%"}, {"frequency_cm-1": 60, "symmetry": "B2 (∥ b)", "relative_intensity": 2, "raman_active": true, "kinetic_energy": "Se 48%, In 31%, Ba 18%"}, {"frequency_cm-1": 63, "symmetry": "B1 (∥ a)", "relative_intensity": 0, "raman_active": true, "kinetic_energy": "Tm 46%, Se 30%, In 17%"}, {"frequency_cm-1": 63, "symmetry": "A2", "relative_intensity": null, "raman_active": true, "kinetic_energy": "Ba 61%, Se 25%"}, {"frequency_cm-1": 65, "symmetry": "B2 (∥ b)", "relative_intensity": 0, "raman_active": true, "kinetic_energy": "Se 28%, Ba 25%, In 24%"}, {"frequency_cm-1": 67, "symmetry": "A2", "relative_intensity": null, "raman_active": true, "kinetic_energy": "Se 28%, Ba 27%, Tm 24%"}, {"frequency_cm-1": 67, "symmetry": "A1 (∥ c)", "relative_intensity": 9, "raman_active": true, "kinetic_energy": "Ba 46%, Se 23%, Tm 17%"}, {"frequency_cm-1": 71, "symmetry": "B2 (∥ b)", "relative_intensity": 5, "raman_active": true, "kinetic_energy": "In 39%, Ba 28%, Se 26%"}, {"frequency_cm-1": 78, "symmetry": "B2 (∥ b)", "relative_intensity": 13, "raman_active": true, "kinetic_energy": "Ba 42%, Se 37%, Tm 18%"}, {"frequency_cm-1": 78, "symmetry": "A1 (∥ c)", "relative_intensity": 7, "raman_active": true, "kinetic_energy": "Se 52%, Ba 23%"}, {"frequency_cm-1": 79, "symmetry": "B1 (∥ a)", "relative_intensity": 0, "raman_active": true, "kinetic_energy": "Ba 95%"}, {"frequency_cm-1": 88, "symmetry": "B2 (∥ b)", "relative_intensity": 2, "raman_active": true, "kinetic_energy": "Ba 73%, Se 19%"}, {"frequency_cm-1": 98, "symmetry": "A1 (∥ c)", "relative_intensity": 9, "raman_active": true, "kinetic_energy": "Ba 70%, Se 22%"}, {"frequency_cm-1": 103, "symmetry": "A1 (∥ c)", "relative_intensity": 1, "raman_active": true, "kinetic_energy": "Ba 51%, Se 39%"}, {"frequency_cm-1": 105, "symmetry": "B1 (∥ a)", "relative_intensity": 19, "raman_active": true, "kinetic_energy": "Se 83%"}, {"frequency_cm-1": 106, "symmetry": "A2", "relative_intensity": null, "raman_active": true, "kinetic_energy": "Se 86%"}, {"frequency_cm-1": 108, "symmetry": "B2 (∥ b)", "relative_intensity": 13, "raman_active": true, "kinetic_energy": "Se 54%, Ba 24%, Tm 22%"}, {"frequency_cm-1": 108, "symmetry": "B1 (∥ a)", "relative_intensity": 33, "raman_active": true, "kinetic_energy": "Se 91%"}, {"frequency_cm-1": 116, "symmetry": "A1 (∥ c)", "relative_intensity": 1, "raman_active": true, "kinetic_energy": "Se 56%, Ba 27%, Tm 16%"}, {"frequency_cm-1": 116, "symmetry": "A2", "relative_intensity": null, "raman_active": true, "kinetic_energy": "Se 73%, Ba 25%"}, {"frequency_cm-1": 118, "symmetry": "B2 (∥ b)", "relative_intensity": 13, "raman_active": true, "kinetic_energy": "Ba 50%, Se 44%"}, {"frequency_cm-1": 118, "symmetry": "A2", "relative_intensity": null, "raman_active": true, "kinetic_energy": "Se 74%, Ba 22%"}, {"frequency_cm-1": 120, "symmetry": "B2 (∥ b)", "relative_intensity": 2, "raman_active": true, "kinetic_energy": "Se 84%"}, {"frequency_cm-1": 122, "symmetry": "A1 (∥ c)", "relative_intensity": 13, "raman_active": true, "kinetic_energy": "Se 68%, Ba 26%"}, {"frequency_cm-1": 124, "symmetry": "B1 (∥ a)", "relative_intensity": 71, "raman_active": true, "kinetic_energy": "Se 68%, Ba 32%"}, {"frequency_cm-1": 134, "symmetry": "B2 (∥ b)", "relative_intensity": 55, "raman_active": true, "kinetic_energy": "Se 72%, Ba 16%"}, {"frequency_cm-1": 137, "symmetry": "A1 (∥ c)", "relative_intensity": 72, "raman_active": true, "kinetic_energy": "Se 75%, Ba 21%"}, {"frequency_cm-1": 138, "symmetry": "A1 (∥ c)", "relative_intensity": 15, "raman_active": true, "kinetic_energy": "Se 56%, Tm 29%"}, {"frequency_cm-1": 142, "symmetry": "B2 (∥ b)", "relative_intensity": 70, "raman_active": true, "kinetic_energy": "Se 73%, Ba 22%"}, {"frequency_cm-1": 143, "symmetry": "B1 (∥ a)", "relative_intensity": 100, "raman_active": true, "kinetic_energy": "Se 84%"}, {"frequency_cm-1": 144, "symmetry": "A2", "relative_intensity": null, "raman_active": true, "kinetic_energy": "Se 82%"}, {"frequency_cm-1": 153, "symmetry": "A1 (∥ c)", "relative_intensity": 5, "raman_active": true, "kinetic_energy": "Se 83%"}, {"frequency_cm-1": 156, "symmetry": "B2 (∥ b)", "relative_intensity": 8, "raman_active": true, "kinetic_energy": "Se 75%"}, {"frequency_cm-1": 160, "symmetry": "A1 (∥ c)", "relative_intensity": 14, "raman_active": true, "kinetic_energy": "Se 76%, Tm 22%"}, {"frequency_cm-1": 170, "symmetry": "B2 (∥ b)", "relative_intensity": 5, "raman_active": true, "kinetic_energy": "Se 86%"}, {"frequency_cm-1": 173, "symmetry": "B2 (∥ b)", "relative_intensity": 31, "raman_active": true, "kinetic_energy": "Se 77%, Tm 22%"}, {"frequency_cm-1": 175, "symmetry": "B2 (∥ b)", "relative_intensity": 0, "raman_active": true, "kinetic_energy": "Se 95%"}, {"frequency_cm-1": 175, "symmetry": "A1 (∥ c)", "relative_intensity": 0, "raman_active": true, "kinetic_energy": "Se 88%"}, {"frequency_cm-1": 178, "symmetry": "A1 (∥ c)", "relative_intensity": 0, "raman_active": true, "kinetic_energy": "Se 92%"}, {"frequency_cm-1": 183, "symmetry": "A1 (∥ c)", "relative_intensity": 11, "raman_active": true, "kinetic_energy": "Se 71%, In 23%", "motion": "stretches In–Se"}, {"frequency_cm-1": 191, "symmetry": "B2 (∥ b)", "relative_intensity": 12, "raman_active": true, "kinetic_energy": "Se 64%, Tm 19%"}, {"frequency_cm-1": 201, "symmetry": "A2", "relative_intensity": null, "raman_active": true, "kinetic_energy": "Se 67%, In 33%", "motion": "stretches In–Se"}, {"frequency_cm-1": 201, "symmetry": "B1 (∥ a)", "relative_intensity": 49, "raman_active": true, "kinetic_energy": "Se 66%, In 34%", "motion": "stretches In–Se"}, {"frequency_cm-1": 240, "symmetry": "A1 (∥ c)", "relative_intensity": 41, "raman_active": true, "kinetic_energy": "In 51%, Se 48%", "motion": "stretches In–Se"}, {"frequency_cm-1": 251, "symmetry": "B2 (∥ b)", "relative_intensity": 3, "raman_active": true, "kinetic_energy": "Se 50%, In 49%", "motion": "stretches In–Se"}]}, "structure": {"cell": {"a": 4.24, "b": 18.746, "c": 13.303}, "sites": [["Ba", "4a", 0, 0.1178, 0], ["Ba", "4a", 0, 0.1334, 0.3689], ["Tm", "4a", 0, 0.2108, 0.6641], ["In", "4a", 0, 0.4478, 0.2445], ["Se", "4a", 0, 0.0515, 0.6304], ["Se", "4a", 0, 0.2911, 0.0268], ["Se", "4a", 0, 0.3119, 0.3108], ["Se", "4a", 0, 0.3551, 0.6816], ["Se", "4a", 0, 0.495, 0.9158]], "relaxed_in": "r²SCAN+rVV10", "starting_structure": "a calculated one from the Open Quantum Materials Database"}, "ground_state": {"method": "r²SCAN+rVV10", "program": "our DFT code", "energy_above_hull_meV_per_atom": 0, "magnetic_order_without_4f_moments": "none"}, "notes_on_the_results": {"notes": ["The Born charges, as means over directions and each element's atoms, are 2.72 for Ba, 3.46 for Tm, 2.74 for In and −2.33 for Se. A line's dipole needn't follow from the mean Born charges, since their principal values run from 2.54 to 4.37 for Tm and from −3.29 to −1.55 for Se."]}, "run_times": {"this_property": ["Our DFT code, r²SCAN+rVV10 finite-difference Γ-point phonons with their ground state (18 atoms, 40 k-points): 12 min on 16 vCPUs (AMD EPYC).", "Our DFT code, r²SCAN DFPT permittivity and Born charges with their ground state, 2 runs (18 atoms): 6.0 min (40 k-points, 80-point k-mesh for the field's response in a reduced basis) and 24 min (120 k-points, 576-point k-mesh for the field's response in a reduced basis) on 16 vCPUs (AMD EPYC).", "Together these used 11 vCPU-hours."]}}